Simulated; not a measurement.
{"material": "amorphous SiO₂/largely crystalline HfO₂ with an oxide layer of 50% Nb and 50% Tm, at 10.9×10¹⁴ cations/cm²", "family": "thinner and thicker dipole layers between amorphous silica and largely crystalline hafnia", "design": {"dopant": "Nb", "codopant": "Tm", "share": 50, "cations": 12}, "added_cations_1e14_per_cm2": {"Nb": 5.44, "Tm": 5.44}, "method": "Learned potentials made this structure. NEP89 quenched the two films, and PET-MAD relaxed them, and then, with every mass set to 25 u, melted the middle of the stack at 5000 K, held it at 3200 K for 4.5 ps, cooled it to 1400 K in 9 ps and then to 100 K, and relaxed it. r²SCAN in our DFT code at 500 eV (PAW, Γ point, dipole correction) then relaxed it for up to 12 steps, towards 0.12 eV/Å. Atoms tagged 0 stayed where the potentials put them, and those tagged 2 moved as one body. The undoped stacks' and crystalline oxides' values were calculated beforehand in our DFT code, with the same PAW files. A threshold shift is the vacuum step of a blank, which is the same stack with a layer of HfO₂, less this stack's. The learned potential is poor for open 4f shells, so it melted Lu in place of Tm, and only the DFT relaxation tells the two apart. There Tm is trivalent, with its 4f electrons held in the core, so their levels are left out of the gap. The blank's layer has as many cations as this one. What HSE06 adds to the blank is taken from a blank with eight. No cell was tested for whether bonds still join the silica to the hafnia.", "check_against_measurements": "At this dose the method failed its check. With La, Al and Y, mean shifts from the blank were 0.37 V off, where predicting no shift gives 0.29, though the three came out in the measured order. From the stack with no layer, which wasn't the check's zero, they were 0.20 V off. The measured values were interpolated or scaled from other doses, and the other elements and quantities are unchecked at this one. No measured shift was compared for Nb. No measured shift was compared for Tm.", "limits": "There is no silicon channel, gate metal or fixed charge, and the layer was put at the interface by hand. The potentials have no explicit long-range electrostatics. PET-MAD's energies favour large dipoles more than r²SCAN's do, so it probably exaggerates differences between layers. The slab's free faces can set its gap. The melt's height is fixed by an assumed volume for each oxide, which the added thickness mostly repeats.", "note": "This is one small glass. Its step scatters from glass to glass by 0.6 to 1.2 V, depending on the layer, so only the mean of many is a prediction. A state's shares are as our DFT code divides it among the atoms, and another division would give other shares.", "caution": "Some of these results are doubtful; see the notes after them.", "zero_of_the_shifts": "The blank only adds HfO₂ to HfO₂, which should shift nothing, yet its vacuum step lies 0.41 ± 0.05 V from that of the stack with no layer, for an unknown cause. So the zero of these shifts is unsure by about that much, and those from the blank were mostly more negative than the measured ones. This layer's mean shift is negative from the blank and positive from the stack with no layer, so the calculation doesn't show which way it moves a threshold.", "threshold_shift_of_all_cells_V": {"mean": -0.107, "standard_error": 0.078, "cells": 128, "mean_from_the_stack_with_no_layer": 0.303}, "r2SCAN": {"vacuum_step_hafnia_less_silica_eV": -1.843, "slab_gap_eV": 3.493, "highest_filled_state_shares": {"O": 0.95, "Si": 0.0, "Hf": 0.04, "Tm": 0.01, "Nb": 0.0}, "lowest_empty_state_shares": {"O": 0.32, "Si": 0.0, "Hf": 0.02, "Tm": 0.01, "Nb": 0.66}, "threshold_shift_V": 0.065, "largest_force_left_eV_per_angstrom": 0.077, "dopants": {"Nb": {"effective_coordination_number": 4.77, "oxygen_bond_angstrom": 1.915, "share_of_its_oxygens_on_Si": 0.17, "share_of_its_oxygens_on_Hf": 0.3}, "Tm": {"effective_coordination_number": 5.62, "oxygen_bond_angstrom": 2.216, "share_of_its_oxygens_on_Si": 0.21, "share_of_its_oxygens_on_Hf": 0.55}}, "Si_O_Si_bridges": 45, "oxygens_on_one_Si": 7, "O_O_bonds": 0}, "structure_from_the_learned_potentials": {"cell_angstrom": [10.5, 10.5, 31.0], "elements": "O O O Si O O Si Si O O O O O O Si O O Si Si O O O Si O O Si Si Si Si O O O Si Si O O O O O O O O O Si O Si O O O O O O Si Si Si O Si O Si O Si O O Si O Si Si O O O O O O O Hf O O O Hf O O O Hf O O O O Hf Hf Hf O Hf Hf Hf O Hf Hf O Hf O Hf Hf O O O Hf Hf O O O O O Hf O O O Hf O O O Hf Hf O Hf O Hf Hf O O O O O O O O O Hf O O O O O O O Tm O O O O O O Tm O Tm Nb O O O O Tm O O O O O O O Tm O O O Nb Tm O Nb Nb Nb O O Nb", "tags": "001010111011001110000110000011110101011110001100110011000111111100001100212122211211121222112121112111212212211112122212222121111112221122221212111111111111111111111111111111111111", "positions_angstrom": [[1.993, 1.491, 8.923], [4.124, 2.274, 7.526], [0.682, 9.853, 12.09], [9.264, 4.665, 6.002], [9.094, 9.211, 10.408], [5.684, 2.677, 5.494], [4.77, 9.96, 9.571], [3.62, 4.102, 11.182], [7.952, 0.971, 10.322], [8.797, 4.752, 7.556], [5.737, 7.784, 12.458], [0.856, 5.903, 9.974], [2.145, 7.383, 7.986], [10.11, 0.345, 8.678], [6.274, 5.404, 10.419], [6.934, 10.465, 15.145], [3.521, 3.627, 9.671], [0.971, 0.713, 7.915], [4.201, 2.12, 5.92], [4.209, 0.537, 5.558], [8.827, 8.846, 6.011], [3.8, 2.782, 12.123], [8.666, 10.381, 9.33], [0.707, 1.694, 6.632], [6.186, 9.282, 5.991], [2.077, 8.446, 6.753], [9.853, 7.606, 6.321], [4.667, 9.713, 6.379], [4.336, 1.268, 11.799], [4.064, 8.652, 10.33], [7.602, 5.205, 11.33], [6.519, 4.554, 9.071], [0.854, 7.152, 8.95], [8.662, 3.964, 11.31], [7.365, 2.613, 7.625], [4.956, 4.996, 11.271], [4.688, 10.034, 7.967], [3.234, 0.332, 12.52], [10.356, 7.303, 11.838], [1.006, 8.485, 9.875], [1.04, 1.653, 13.415], [10.065, 7.369, 7.947], [2.804, 2.816, 5.347], [7.881, 3.848, 8.543], [4.327, 0.885, 10.21], [7.516, 1.249, 11.871], [1.689, 9.894, 7.358], [1.978, 3.761, 7.624], [10.112, 4.455, 11.798], [6.111, 6.935, 10.002], [3.549, 8.567, 6.078], [7.71, 10.076, 8.014], [1.677, 0.217, 13.07], [0.756, 5.681, 11.647], [2.926, 2.761, 8.493], [8.186, 3.61, 5.328], [1.425, 3.113, 6.239], [6.226, 9.517, 10.259], [8.214, 9.92, 14.288], [8.047, 2.76, 12.183], [5.549, 8.151, 10.903], [5.908, 1.182, 12.217], [8.279, 0.298, 12.926], [0.011, 8.776, 11.087], [9.304, 6.249, 5.585], [7.235, 2.443, 6.003], [7.643, 9.903, 6.404], [7.726, 0.898, 5.712], [8.821, 3.467, 9.778], [2.255, 4.76, 11.718], [0.268, 4.088, 5.668], [0.856, 7.983, 5.77], [8.32, 4.952, 25.619], [7.088, 8.63, 21.295], [1.776, 3.2, 25.243], [1.841, 1.131, 21.047], [8.317, 1.453, 25.615], [0.304, 10.201, 23.858], [9.69, 8.45, 24.144], [3.982, 3.041, 19.979], [6.995, 1.279, 21.294], [0.302, 3.202, 23.856], [1.878, 3.47, 17.134], [6.506, 7.366, 15.855], [3.895, 6.735, 19.854], [3.027, 10.207, 23.66], [4.181, 8.901, 15.198], [1.776, 10.2, 25.245], [1.776, 6.699, 25.239], [7.027, 6.7, 25.247], [9.773, 10.227, 20.072], [2.799, 3.092, 21.554], [4.442, 8.452, 24.142], [3.171, 10.21, 21.559], [3.07, 8.452, 25.611], [8.341, 10.215, 21.579], [7.844, 6.586, 21.514], [4.22, 8.402, 22.028], [7.023, 3.2, 25.244], [2.306, 1.574, 16.106], [0.141, 1.671, 20.107], [10.383, 4.998, 19.721], [0.627, 1.451, 25.671], [9.15, 6.796, 19.93], [3.07, 4.95, 25.61], [9.69, 1.45, 24.144], [7.895, 3.364, 21.58], [5.879, 8.454, 25.672], [5.552, 3.199, 23.854], [1.853, 9.854, 14.443], [4.501, 10.326, 20.038], [6.572, 3.474, 19.882], [5.432, 1.639, 20.074], [3.029, 6.702, 23.656], [0.605, 2.11, 18.174], [5.555, 6.702, 23.857], [4.438, 1.45, 24.144], [0.629, 4.953, 25.669], [4.606, 0.55, 16.514], [8.278, 10.201, 23.66], [7.025, 10.201, 25.244], [9.688, 4.951, 24.144], [8.32, 8.45, 25.617], [7.809, 3.4, 18.142], [0.629, 8.448, 25.67], [2.851, 6.792, 21.503], [0.122, 8.228, 20.313], [6.566, 6.431, 19.803], [9.509, 10.081, 15.239], [9.487, 1.523, 21.997], [3.894, 3.73, 17.562], [8.277, 6.701, 23.661], [0.305, 6.7, 23.85], [5.878, 4.95, 25.668], [4.229, 1.515, 22.042], [9.31, 4.922, 21.82], [4.441, 4.95, 24.14], [5.876, 1.45, 25.67], [3.023, 3.196, 23.656], [3.069, 1.452, 25.619], [1.04, 6.366, 20.799], [8.274, 3.204, 23.66], [0.668, 7.994, 18.436], [5.556, 10.202, 23.851], [9.733, 6.888, 13.923], [5.905, 8.454, 18.047], [6.39, 4.723, 17.454], [8.605, 8.613, 17.642], [0.476, 3.486, 15.648], [4.277, 6.176, 16.934], [3.636, 4.93, 21.93], [1.51, 3.699, 13.807], [3.029, 4.117, 15.237], [4.92, 4.922, 19.201], [4.722, 4.458, 15.946], [1.018, 3.501, 20.745], [8.296, 2.076, 16.677], [3.164, 8.968, 17.51], [9.498, 8.455, 22.061], [7.59, 6.748, 17.924], [0.94, 10.187, 16.921], [8.088, 8.367, 13.85], [10.419, 7.227, 15.814], [0.915, 5.754, 13.334], [9.097, 3.094, 19.83], [6.369, 1.525, 18.255], [1.282, 4.872, 18.353], [5.382, 8.295, 20.073], [5.227, 5.535, 14.404], [5.768, 2.862, 15.487], [8.963, 5.013, 18.109], [6.265, 1.27, 16.332], [10.373, 1.444, 16.069], [6.791, 4.959, 22.01], [6.535, 6.883, 14.058], [4.62, 8.01, 16.754], [2.778, 10.258, 16.074], [1.845, 8.748, 21.196], [7.959, 5.772, 13.977], [10.275, 8.644, 16.944]]}, "structure_after_r2SCAN": {"cell_angstrom": [10.5, 10.5, 31.0], "elements": "O O O Si O O Si Si O O O O O O Si O O Si Si O O O Si O O Si Si Si Si O O O Si Si O O O O O O O O O Si O Si O O O O O O Si Si Si O Si O Si O Si O O Si O Si Si O O O O O O O Hf O O O Hf O O O Hf O O O O Hf Hf Hf O Hf Hf Hf O Hf Hf O Hf O Hf Hf O O O Hf Hf O O O O O Hf O O O Hf O O O Hf Hf O Hf O Hf Hf O O O O O O O O O Hf O O O O O O O Tm O O O O O O Tm O Tm Nb O O O O Tm O O O O O O O Tm O O O Nb Tm O Nb Nb Nb O O Nb", "tags": "001010111011001110000110000011110101011110001100110011000111111100001100212122211211121222112121112111212212211112122212222121111112221122221212111111111111111111111111111111111111", "positions_angstrom": [[1.993, 1.491, 8.923], [4.124, 2.274, 7.526], [0.669, 9.888, 12.072], [9.264, 4.665, 6.002], [9.08, 9.229, 10.403], [5.684, 2.677, 5.494], [4.766, 9.988, 9.569], [3.624, 4.142, 11.159], [7.953, 1.013, 10.299], [8.797, 4.752, 7.556], [5.803, 7.865, 12.438], [0.825, 5.913, 9.974], [2.145, 7.383, 7.986], [10.11, 0.345, 8.678], [6.283, 5.444, 10.406], [6.916, 10.666, 15.132], [3.532, 3.634, 9.66], [0.971, 0.713, 7.915], [4.201, 2.12, 5.92], [4.209, 0.537, 5.558], [8.827, 8.846, 6.011], [3.798, 2.831, 12.115], [8.659, 10.399, 9.325], [0.707, 1.694, 6.632], [6.186, 9.282, 5.991], [2.077, 8.446, 6.753], [9.853, 7.606, 6.321], [4.667, 9.713, 6.379], [4.316, 1.306, 11.784], [4.078, 8.679, 10.335], [7.597, 5.247, 11.339], [6.526, 4.568, 9.074], [0.854, 7.152, 8.95], [8.658, 4.006, 11.318], [7.365, 2.613, 7.625], [4.952, 5.046, 11.244], [4.688, 10.034, 7.967], [3.2, 0.392, 12.508], [10.338, 7.335, 11.832], [1.001, 8.491, 9.871], [0.994, 1.756, 13.313], [10.065, 7.369, 7.947], [2.804, 2.816, 5.347], [7.881, 3.848, 8.543], [4.31, 0.914, 10.196], [7.5, 1.296, 11.842], [1.689, 9.894, 7.358], [1.978, 3.761, 7.624], [10.099, 4.506, 11.826], [6.133, 6.976, 9.983], [3.549, 8.567, 6.078], [7.71, 10.076, 8.014], [1.628, 0.306, 13.037], [0.748, 5.726, 11.646], [2.926, 2.761, 8.493], [8.186, 3.61, 5.328], [1.425, 3.113, 6.239], [6.236, 9.566, 10.235], [8.188, 10.055, 14.302], [8.034, 2.801, 12.185], [5.576, 8.197, 10.881], [5.893, 1.229, 12.189], [8.258, 0.333, 12.884], [0.001, 8.802, 11.075], [9.304, 6.249, 5.585], [7.235, 2.443, 6.003], [7.643, 9.903, 6.404], [7.726, 0.898, 5.712], [8.822, 3.501, 9.788], [2.258, 4.807, 11.679], [0.268, 4.088, 5.668], [0.856, 7.983, 5.77], [8.118, 5.304, 25.586], [6.912, 8.987, 21.249], [1.574, 3.551, 25.21], [1.673, 1.478, 21.026], [8.116, 1.805, 25.582], [0.102, 10.553, 23.824], [9.489, 8.802, 24.111], [3.825, 3.382, 19.97], [6.821, 1.622, 21.281], [0.1, 3.554, 23.823], [1.781, 3.768, 17.093], [6.426, 7.588, 15.834], [3.728, 7.08, 19.832], [2.825, 10.559, 23.627], [4.099, 9.17, 15.146], [1.574, 10.552, 25.212], [1.575, 7.051, 25.206], [6.825, 7.052, 25.214], [9.595, 10.569, 20.033], [2.628, 3.435, 21.522], [4.241, 8.804, 24.108], [2.997, 10.555, 21.521], [2.869, 8.804, 25.578], [8.171, 10.558, 21.544], [7.677, 6.928, 21.463], [4.049, 8.757, 21.988], [6.821, 3.552, 25.21], [2.262, 1.851, 16.025], [-0.008, 1.999, 20.064], [10.246, 5.331, 19.672], [0.426, 1.803, 25.638], [8.98, 7.147, 19.866], [2.869, 5.302, 25.576], [9.488, 1.802, 24.111], [7.735, 3.702, 21.541], [5.677, 8.806, 25.638], [5.35, 3.551, 23.82], [1.763, 10.025, 14.46], [4.316, 10.68, 19.992], [6.417, 3.803, 19.846], [5.275, 1.975, 20.048], [2.827, 7.054, 23.622], [0.527, 2.405, 18.14], [5.353, 7.054, 23.824], [4.236, 1.802, 24.11], [0.428, 5.305, 25.636], [4.566, 0.749, 16.521], [8.076, 10.553, 23.627], [6.824, 10.552, 25.21], [9.486, 5.303, 24.111], [8.119, 8.802, 25.584], [7.67, 3.676, 18.116], [0.428, 8.8, 25.637], [2.674, 7.147, 21.463], [-0.048, 8.576, 20.268], [6.403, 6.768, 19.776], [9.491, 10.305, 15.226], [9.316, 1.864, 21.972], [3.784, 4.014, 17.57], [8.075, 7.052, 23.628], [0.103, 7.052, 23.816], [5.676, 5.302, 25.635], [4.055, 1.856, 22.016], [9.139, 5.267, 21.764], [4.24, 5.302, 24.106], [5.675, 1.802, 25.637], [2.822, 3.548, 23.623], [2.867, 1.804, 25.586], [0.866, 6.71, 20.762], [8.072, 3.556, 23.626], [0.577, 8.311, 18.43], [5.355, 10.554, 23.818], [9.78, 6.936, 13.953], [5.831, 8.761, 17.996], [6.268, 5.003, 17.426], [8.568, 8.849, 17.482], [0.411, 3.703, 15.574], [4.2, 6.449, 16.917], [3.457, 5.28, 21.902], [1.562, 3.767, 13.773], [2.983, 4.372, 15.24], [4.766, 5.262, 19.188], [4.678, 4.693, 15.966], [0.846, 3.837, 20.712], [8.212, 2.306, 16.705], [3.1, 9.223, 17.476], [9.319, 8.798, 22.027], [7.476, 7.06, 17.907], [0.895, 10.486, 16.93], [8.128, 8.475, 13.938], [10.569, 7.479, 15.768], [0.958, 5.823, 13.318], [8.945, 3.393, 19.79], [6.271, 1.806, 18.265], [1.145, 5.162, 18.303], [5.207, 8.646, 20.008], [5.197, 5.728, 14.409], [5.707, 3.068, 15.532], [8.824, 5.299, 18.082], [6.226, 1.465, 16.34], [10.278, 1.696, 16.059], [6.634, 5.297, 21.974], [6.552, 7.015, 14.067], [4.556, 8.28, 16.688], [2.714, 10.524, 16.053], [1.663, 9.096, 21.178], [7.958, 5.876, 14.061], [10.27, 8.904, 16.858]]}, "notes_on_the_results": {"known_limit": "Where our DFT code holds a lanthanide's 4f shell in the core, it uses pslibrary's PAW files with an added f projector. That projector was set by agreement with VASP, so a repeat in VASP isn't wholly independent. "}, "run_times": ["melt and quench of 2 cells with the learned potential PET-MAD, 64 runs (180 atoms): 2,581 to 5,042 s each on 4 vCPUs (AMD EPYC, Intel Xeon).", "r²SCAN relaxation in our DFT code, 128 runs (180 atoms): 157 to 736 s each on 16 vCPUs (AMD EPYC, Intel Xeon).", "HSE06 single point in our DFT code, 4 runs (180 atoms): 952 to 1,019 s each on 16 vCPUs (AMD EPYC)."]}